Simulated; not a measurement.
{"formula": "Sc2Rh6C", "space_group": "Fm-3m", "property": "optical response and colour of a metal", "method": {"name": "r²SCAN", "program": "dft", "known_error": "In our tests on 21 metals, its reflectance near 633 nm missed the measured one by 4 percentage points in the median, but by 19 to 28 in copper, TiN and AuAl₂, and in an earlier test by 38 in VN."}, "notes": ["The spectrum is that of independent particles, without local fields or spin–orbit coupling. The free electrons' damping isn't calculated, but taken as 0.1 eV. The transitions between bands are smeared by 0.1 eV, and their lifetimes, which would smooth peaks and dips, are left out.", "A reflectance is a flat surface's at normal incidence, and the colour is that of its mirror reflection in daylight. They and ε are means over polarisations. The film is free-standing and has that mean ε, and the sunlight is AM1.5G. The sphere is far smaller than the wavelength, and a value for a range is a mean over photon energy. The dip is the lowest clear local minimum from 390 to 750 nm, and its place is only rough.", "The lowest plasmon is taken as the first energy at which ε₁ rises through zero with an ε₂ under 2, or under 5 if that zero is sharp. The strongest peak of energy loss can lie far higher. Over 8 eV ε₁ often grazes zero, so the plasmon can be many eV wide, and another zero could have counted. Its energy hasn't been tested against measurement."], "values": {"unscreened_plasma_energy_of_free_electrons_eV": 5.15, "lowest_plasmon_eV": 9.86, "interband_onset_eV": null, "reflectance_percent": {"450 nm": 54, "550 nm": 53, "633 nm": 50, "650 nm": 50}, "permittivity_at_633_nm": {"ε1": 6.8, "ε2": 21}, "dip_in_reflectance": {"wavelength_nm": 700, "reflectance_percent": 49}, "interband_ε2": {"0.5 eV": 54, "0.75 eV": 51, "1 eV": 37, "1.25 eV": 19, "1.5 eV": 20, "2 eV": 21, "3 eV": 16, "5 eV": 8.3}, "colour_CIELAB": {"L*": 78, "a*": -4, "b*": -2, "C*": 4}, "sunlight_absorbed_by_an_opaque_piece_percent": 41, "daylight_through_a_10_nm_film_percent": 18, "absorption_of_a_small_sphere_in_water_um2_per_um3": {"400 to 700 nm": 12, "700 to 1350 nm": 6.0}, "mean_interband_ε2_from_800_to_2500_nm": 35}, "structure": {"cell": {"a": 7.936}, "sites": [["Sc", "8c", 0.25, 0.25, 0.25], ["Rh", "24e", 0.2555, 0, 0], ["C", "4a", 0, 0, 0]], "relaxed_in": "r²SCAN", "starting_structure": "a calculated one, made by putting other elements into a structure from the Materials Project or the Crystallography Open Database and relaxing it with the learned potential PET-OMat"}, "ground_state": {"method": "r²SCAN", "program": "dft", "energy_above_hull_meV_per_atom": 0, "magnetic_order": "none"}, "notes_on_the_results": {"notes": ["The mean ε₁ first rises through zero at 1.44 eV, but with an ε₂ of 20 that is too damped to count as a plasmon. The lowest zero that is sharp, or has little loss, is the plasmon at 9.86 eV.", "Up to 8 eV, the mean ε₂ of the transitions between bands has local peaks of 28 at 2.4 eV and 20 at 3.9 eV. It is already over 1 at 0.3 eV, the lowest energy that is looked at, so no onset is given. A clear window, in which it stays under 1 just above the plasmon, is looked for only where the plasmon lies under 5 eV.", "Between 0.5 and 5 eV, a small sphere of it in water absorbs with its most prominent peak at 3.13 eV, where its cross-section for each volume is 22 μm² per μm³ and ε is 0.40 + 15i. By 5 eV that cross-section has risen further, to 65. The sphere's plasmon needs ε₁ near −3.5 and a small ε₂."]}, "run_times": {"this_property": ["r²SCAN single point with independent-particle optics (9 atoms, 8×8×8 k-mesh, 146 bands, k·p interpolation between the k-points): 75 s on 4 vCPUs (AMD EPYC)."]}}